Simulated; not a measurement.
{"formula": "CuAl", "space_group": "P2_1/m", "property": "surface energy and work function", "of": {"face": "(1 1 0)", "termination": "Al, with Al at 0.21 Å and 2 Cu at 0.70 Å beneath it as cut"}, "method": {"name": "r²SCAN on a slab", "program": "dft", "known_error": "In our r²SCAN tests, work functions were 0.2 eV too low on average and up to 0.7 (37 faces of 16 crystals), and five elements' mean surface energies within 21% of measurement; compounds' are untested."}, "notes": ["The surface stress is rough: in our test on one face of a metal, it went from 0.8 to 1.9 N/m with the mesh and the thickness.", "The slab is bare and stoichiometric. A learned potential (PET-OMat) chose its cut and starting positions, from which r²SCAN relaxed it. A reconstruction may have been missed, and no other thickness was tried."], "caution": "The crystal's structure or ground state is in some doubt; see the notes after the results.", "structure": {"cell": {"a": 6.059, "b": 2.87, "c": 6.268, "beta": 96.06}, "sites": [["Cu", "2e", 0.1726, 0.25, 0.0291], ["Cu", "2e", 0.3191, 0.25, 0.4486], ["Al", "2e", 0.5101, 0.25, 0.8168], ["Al", "2e", 0.9071, 0.25, 0.3148]], "relaxed_in": "r²SCAN", "starting_structure": "a calculated one from the Alexandria database", "slab": {"atoms": 40, "thickness_A": 13.0, "surface_cell": {"a": 6.27, "b": 6.7, "gamma": 84.5}}}, "values": {"surface_energy_J_per_m2": 1.18, "work_function_eV": 4.27, "tensile_surface_stress_averaged_over_directions_N_per_m": -0.3, "outer_atoms_move_out_from_slab_middle_A": {"Al": -0.3}}, "ground_state": {"method": "r²SCAN", "program": "dft", "energy_above_hull_meV_per_atom": 73, "magnetic_order": "none"}, "notes_on_the_results": {"notes": ["The cut breaks 19.1 Al–Al (2.72 to 2.95 Å), 19.1 Cu–Al (2.50 to 2.59 Å) and 14.3 Cu–Cu (2.53 to 2.87 Å) bonds per nm², for the two new faces together.", "The remaining notes are on the crystal's structure and ground state.", "The crystal lies 73 meV per atom above another structure of this formula, a measured one (COD 9017528) in space group C2/m."]}, "run_times": {"this_property": ["The learned potential PET-OMat, first guess at the structure, which DFT may not use (8 atoms): 11 s on 4 vCPUs (AMD EPYC).", "The learned potential PET-OMat, screening and relaxations of candidate slabs, 3 runs (at most 112 atoms): from 42 s (1 face) to 2.7 min (14 faces) on 16 vCPUs, summing to 5.3 min.", "r²SCAN relaxation in a fixed cell, 4 runs (cell with vacuum): from 26 s (24 atoms, 78 k-points, 4 steps) to 62 s (40 atoms, 36 k-points, 4 steps) on 16 vCPUs, summing to 3.1 min.", "r²SCAN single point, 8 runs: from 9 s (8 atoms, 1,824 k-points) to 81 s (40 atoms, 81 k-points, cell with vacuum) on 16 vCPUs, summing to 5.2 min.", "Together these used 3.7 vCPU-hours.", "These runs were for 4 cuts of its faces together."]}}